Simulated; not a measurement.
{"formula": "HfNb2Ga4", "space_group": "I4/mmm", "property": "plasma frequency and Fermi velocity", "method": {"name": "r²SCAN", "program": "The DFT code and BoltzTraP2 26.3.1", "known_error": "In our tests on 28 metals, its plasma frequencies missed the measured ones by 13% in the median and were mostly too high, most of all in the magnets Fe and FeSn, at 1.7 and 2.6 times the measured."}, "notes": ["BoltzTraP2 interpolated the bands from 2844 irreducible k-points. The sums over the Fermi surface are at 300 K, without spin–orbit coupling. The plasma frequency is Drude's, unscreened. All electrons are taken to have one mean free path λ, which isn't calculated. Correlations that make electrons heavier are left out."], "structure": {"cell": {"a": 6.547, "c": 5.523}, "sites": [["Hf", "2a", 0, 0, 0], ["Nb", "4d", 0, 0.5, 0.25], ["Ga", "8h", 0.3039, 0.3039, 0]], "relaxed_in": "r²SCAN", "starting_structure": "a calculated one from the Alexandria database"}, "values": {"plasma_frequency_eV": 2.71, "rms_fermi_velocity_1e5_m_per_s": 4.58, "resistivity_times_mean_free_path_1e-16_ohm_m2": 33.0, "lowest_plasma_frequency_eV": 2.67, "highest_plasma_frequency_eV": 2.73, "resistivity_times_mean_free_path_along_best_axis_1e-16_ohm_m2": 32.5, "resistivity_times_mean_free_path_along_worst_axis_1e-16_ohm_m2": 33.9}, "ground_state": {"method": "r²SCAN", "program": "dft", "energy_above_hull_meV_per_atom": 21, "magnetic_order": "none"}, "notes_on_the_results": {"notes": ["The plasma frequency is 2.73 eV in the ab plane and 2.67 along c, with a root mean square of 2.71. On their own k-mesh, these sums have 0.23 states per eV and atom at the Fermi level.", "The resistivity times λ is 32.5 × 10⁻¹⁶ Ω m² in the ab plane and 33.9 along c, with a harmonic mean of 33.0."]}, "run_times": {"this_property": ["r²SCAN single point with band energies, 2 runs (7 atoms, 360 k-points): 13 s (bands at 75 k-points) and 17 s (bands at 163 k-points) on 4 vCPUs (AMD EPYC).", "r²SCAN single point with band energies, 8 runs (7 atoms, 360 k-points): from 9 s (bands at 405 k-points) to 25 s (bands at 1,422 k-points) on 16 vCPUs (AMD EPYC), summing to 1.9 min.", "BoltzTraP2, band interpolation and Boltzmann transport, 5 runs (7 atoms, 5 bands): from 4 s (75 irreducible k-points) to 66 s (2,844 irreducible k-points) on 4 vCPUs (Intel Xeon), summing to 93 s.", "Together these used 39 vCPU-minutes."]}}